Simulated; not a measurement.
{"formula": "Ni9PdAl2", "space_group": "P4/mmm", "property": "magnetic ground state among collinear orders", "method": {"name": "r²SCAN", "program": "dft", "known_error": "On metals of V to Ni other than oxides and halides in our tests, it told rightly whether a magnet has a net moment or is an antiferromagnet in 82 of 96, made strong magnets' net moments 14% too large on average, and gave moments to 13 of 22 that have no magnetic order. Its competing phases and elements may have used any of our builds. Put on one zero, their energies agreed within 0.13 meV per atom in nine of ten, but about one magnetic run in fifty ended in another state."}, "notes": ["The moments are spins alone, and a site's is that within a sphere whose radius is about 0.4 of its atom's shortest bond.", "A label such as Ni1 counts that element's sites, in the structure's order.", "Moments that are too large can reverse the polarisation's sign, as they do in iron.", "In our tests r²SCAN made most magnetic metals' net moments too large, a few by over half. A weak moment can be several times too large, and even a large one may not be real."], "caution": "Some of these results are doubtful; see the notes after them.", "structure": {"cell": {"a": 3.559, "c": 10.64}, "sites": [["Ni", "1a", 0, 0, 0], ["Ni", "2e", 0, 0.5, 0.5], ["Ni", "2g", 0, 0, 0.3357], ["Ni", "4i", 0, 0.5, 0.1727], ["Pd", "1c", 0.5, 0.5, 0], ["Al", "2h", 0.5, 0.5, 0.3363]], "relaxed_in": "r²SCAN", "starting_structure": "a calculated one from the Materials Project"}, "values": {"magnetic_order": "ferromagnetic", "kind_of_order_is_decided_in_this_method": true, "net_moment_μB_per_formula_unit": 4.26, "magnetisation_T": 0.37, "site_moments_μB": {"Ni1": 0.7, "Ni2": 0.34, "Ni3": 0.46, "Ni4": 0.58, "Pd": 0.23, "Al": -0.03}, "spin_polarisation_at_fermi_level_percent": -50, "list_of_orders": [{"order": "parallel spins", "energy_meV_per_magnetic_atom": 0}, {"order": "no moments", "energy_meV_per_magnetic_atom": 51}]}, "ground_state": {"method": "r²SCAN", "program": "dft", "energy_above_hull_meV_per_atom": 64}, "notes_on_the_results": {"notes": ["By their coarse meshes of k-points, the list's energies can be several meV off.", "The polarisation is averaged over about 0.1 eV, and is negative since it favours the minority spin.", "This is the lowest state found from ten collinear starts. The list's distances and energies, per magnetic atom, are from rougher runs with fewer k-points, on the structure relaxed from parallel spins. With the two compared states relaxed and with the full k-points, the best other state lies 48 meV per magnetic atom higher. The atoms that count as magnetic here are 7/9 of the Ni."]}}